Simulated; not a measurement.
{"material": "amorphous SiO₂/largely crystalline HfO₂ with an oxide layer of 50% Ga and 50% Sn", "family": "dipole layers between amorphous silica and largely crystalline hafnia", "design": {"dopant": "Sn", "codopant": "Ga", "share": 50}, "added_cations_1e14_per_cm2": {"Ga": 3.63, "Sn": 3.63}, "method": "Learned potentials made this structure. NEP89 quenched the two films, and PET-MAD relaxed them, and then, with every mass set to 25 u, melted the middle of the stack at 5000 K, held it at 3200 K for 4.5 ps, cooled it to 1400 K in 9 ps and then to 100 K, and relaxed it. r²SCAN at 500 eV (PAW, Γ point, dipole correction) then relaxed it for up to 12 steps, towards 0.12 eV/Å. Atoms tagged 0 stayed where the potentials put them, and those tagged 2 moved as one body. The undoped stacks' and crystalline oxides' values were calculated beforehand in the DFT code, with the same PAW files. A threshold shift is the vacuum step of a blank, which is the same stack with a layer of HfO₂, less this stack's.", "check_against_measurements": "This method missed its check: for six elements, differences between mean shifts were 0.32 V off, where 0.25 was allowed and predicting no change gives 0.44. That supports a large change's direction, and not its size. The other quantities are unchecked. No measured shift was compared for Ga. No measured shift was compared for Sn.", "limits": "There is no silicon channel, gate metal or fixed charge, and the layer was put at the interface by hand. The potentials have no explicit long-range electrostatics. PET-MAD's energies favour large dipoles more than r²SCAN's do, so it probably exaggerates differences between layers. The slab's free faces can set its gap. The melt's height is fixed by an assumed volume for each oxide, which the added thickness mostly repeats.", "note": "This is one small glass. Its step scatters from glass to glass by 0.6 to 1.2 V, depending on the layer, so only the mean of many is a prediction. A state's shares are as the DFT code divides it among the atoms, and another division would give other shares.", "zero_of_the_shifts": "The blank only adds HfO₂ to HfO₂, which should shift nothing, yet its vacuum step lies 0.26 ± 0.05 V from that of the stack with no layer, for an unknown cause. So the zero of these shifts is unsure by about that much, and those from the blank were mostly more negative than the measured ones.", "threshold_shift_of_all_cells_V": {"mean": 0.035, "standard_error": 0.071, "cells": 122, "mean_from_the_stack_with_no_layer": 0.296}, "r2SCAN": {"vacuum_step_hafnia_less_silica_eV": -2.185, "slab_gap_eV": 3.606, "highest_filled_state_shares": {"Si": 0.0, "O": 0.95, "Hf": 0.02, "Sn": 0.01, "Ga": 0.01}, "lowest_empty_state_shares": {"Si": 0.02, "O": 0.56, "Hf": 0.1, "Sn": 0.29, "Ga": 0.03}, "threshold_shift_V": 0.164, "largest_force_left_eV_per_angstrom": 0.09, "dopants": {"Ga": {"effective_coordination_number": 4.56, "oxygen_bond_angstrom": 1.906, "share_of_its_oxygens_on_Si": 0.15, "share_of_its_oxygens_on_Hf": 0.75}, "Sn": {"effective_coordination_number": 4.54, "oxygen_bond_angstrom": 1.991, "share_of_its_oxygens_on_Si": 0.4, "share_of_its_oxygens_on_Hf": 0.33}}, "Si_O_Si_bridges": 42, "oxygens_on_one_Si": 12, "O_O_bonds": 0}, "structure_from_the_learned_potentials": {"cell_angstrom": [10.5, 10.5, 29.0], "elements": "Si O O Si O O Si O O O O O O O O O O O Si Si O Si O O O O Si Si O O Si O O Si Si O Si O Si Si O O O O Si Si O O O O O O O Si Si O O O Si Si Si O O Si O O O Si O O O Si O Hf Hf O Hf O O O Hf O O Hf O O O O O O Hf Hf Hf O O O O Hf O Hf Hf O O Hf Hf O O Hf O Hf Hf O Hf O Hf O Hf O O O O O Hf O O Hf O O O Hf O O O O O O O O O O O Hf O Hf Sn O O O O Ga O O O Ga Sn Sn O Ga Ga O Sn O O O O O", "tags": "1101100101110010011011110110010001000101000001111001001000110110100010101112221221122122211212112222111212211222211211112211221211212112212211121111111111111111111111", "positions_angstrom": [[1.323, 8.943, 16.659], [3.486, 6.827, 9.693], [6.627, 9.704, 5.422], [7.086, 10.415, 11.618], [7.568, 6.482, 12.181], [6.718, 4.893, 7.616], [4.509, 2.993, 8.329], [5.887, 2.918, 9.172], [7.6, 8.615, 7.714], [7.576, 1.442, 11.715], [5.198, 5.792, 11.345], [8.73, 6.402, 14.513], [5.556, 5.339, 5.278], [1.045, 4.351, 5.939], [4.131, 9.799, 9.878], [8.348, 3.036, 8.279], [1.243, 9.675, 5.553], [7.416, 4.81, 10.166], [1.07, 6.05, 11.321], [0.204, 8.68, 6.329], [4.155, 8.171, 11.898], [4.168, 9.732, 11.488], [0.466, 0.973, 12.59], [0.826, 7.322, 10.306], [4.457, 6.346, 7.398], [5.514, 10.36, 12.114], [3.874, 6.714, 11.257], [7.862, 9.688, 6.499], [9.864, 2.401, 6.242], [2.562, 6.121, 11.986], [4.021, 10.445, 8.438], [7.293, 3.114, 5.831], [2.915, 6.08, 5.305], [0.761, 3.151, 9.922], [3.371, 5.82, 8.461], [4.822, 3.277, 6.749], [7.117, 3.914, 8.859], [7.042, 9.95, 10.041], [1.555, 5.878, 6.195], [6.738, 6.11, 10.884], [3.652, 4.265, 8.878], [3.831, 10.454, 5.318], [1.917, 5.953, 7.776], [3.85, 1.557, 8.528], [6.113, 4.17, 6.277], [1.463, 0.588, 11.316], [6.706, 7.338, 9.815], [0.061, 6.082, 12.601], [2.826, 0.005, 11.987], [1.891, 1.73, 6.171], [5.171, 9.845, 7.457], [1.761, 1.98, 10.522], [8.015, 0.734, 6.987], [0.844, 2.901, 6.676], [9.884, 5.318, 13.903], [9.223, 9.119, 5.821], [2.683, 10.059, 7.603], [0.941, 3.118, 8.289], [0.186, 8.646, 9.572], [7.596, 8.599, 9.333], [2.395, 0.167, 6.116], [4.78, 5.535, 18.171], [8.17, 3.192, 16.572], [8.362, 2.306, 6.808], [0.784, 9.969, 10.34], [4.749, 7.971, 5.399], [0.517, 7.113, 5.938], [4.431, 6.442, 5.784], [9.117, 8.434, 9.848], [0.293, 8.938, 7.936], [1.052, 4.665, 10.461], [5.069, 9.499, 5.858], [2.367, 7.434, 19.346], [6.453, 2.302, 19.592], [9.037, 0.083, 18.142], [3.731, 9.116, 21.902], [4.848, 7.368, 22.191], [6.213, 0.365, 23.663], [9.228, 3.947, 13.354], [3.73, 5.621, 21.902], [4.846, 0.367, 22.188], [2.183, 5.241, 17.757], [10.45, 8.777, 17.718], [7.512, 9.11, 23.292], [3.731, 2.119, 21.9], [10.432, 7.441, 20.07], [8.981, 5.614, 21.903], [6.258, 2.111, 21.705], [8.656, 0.361, 23.714], [8.299, 1.742, 18.936], [6.814, 6.35, 15.692], [2.263, 9.115, 23.296], [1.101, 5.626, 19.525], [3.407, 3.868, 23.715], [6.327, 1.579, 14.923], [5.084, 3.831, 20.042], [8.656, 3.859, 23.712], [4.846, 3.869, 22.188], [8.661, 7.362, 23.72], [7.508, 2.11, 23.289], [3.928, 0.522, 18.243], [9.069, 1.323, 14.161], [9.968, 5.59, 18.226], [2.26, 2.117, 23.291], [8.913, 7.32, 18.65], [0.964, 3.867, 23.664], [8.983, 9.11, 21.902], [1.334, 9.229, 19.629], [7.775, 6.89, 20.101], [10.1, 7.362, 22.194], [10.096, 3.862, 22.189], [1.012, 9.106, 21.711], [7.511, 5.611, 23.292], [10.396, 0.278, 19.793], [5.795, 9.496, 16.098], [3.412, 7.369, 23.722], [1.394, 2.266, 19.633], [7.434, 10.462, 16.736], [5.497, 2.157, 17.839], [0.954, 9.524, 15.208], [6.259, 9.108, 21.707], [6.219, 7.362, 23.665], [3.796, 7.255, 17.817], [2.368, 4.042, 19.991], [6.214, 3.865, 23.663], [2.26, 5.617, 23.294], [2.534, 0.336, 19.946], [1.008, 2.111, 21.707], [10.335, 3.767, 20.081], [9.136, 3.68, 18.206], [6.259, 5.612, 21.706], [2.99, 2.28, 18.372], [1.009, 5.611, 21.709], [0.443, 5.034, 15.119], [6.908, 8.25, 14.756], [3.407, 0.368, 23.713], [8.98, 2.11, 21.899], [5.393, 0.409, 19.908], [0.969, 7.362, 23.67], [0.965, 0.367, 23.664], [7.846, 9.14, 18.943], [6.292, 5.681, 19.591], [5.133, 7.435, 20.008], [10.097, 0.361, 22.189], [5.357, 2.929, 15.908], [3.647, 3.768, 16.376], [4.316, 0.264, 16.261], [2.276, 7.668, 16.548], [9.819, 2.745, 10.526], [3.647, 4.06, 18.517], [9.846, 0.866, 16.536], [1.684, 2.296, 15.038], [0.54, 2.969, 17.791], [8.036, 1.565, 15.685], [9.223, 2.261, 12.34], [0.416, 0.867, 14.773], [6.025, 4.665, 15.248], [6.129, 9.044, 19.728], [7.94, 7.838, 13.281], [2.128, 9.923, 17.722], [1.612, 3.878, 16.239], [4.996, 9.107, 18.088], [8.065, 9.435, 12.462], [7.533, 4.078, 19.405], [7.419, 6.361, 17.577], [5.152, 7.471, 16.237]]}, "structure_after_r2SCAN": {"cell_angstrom": [10.5, 10.5, 29.0], "elements": "Si O O Si O O Si O O O O O O O O O O O Si Si O Si O O O O Si Si O O Si O O Si Si O Si O Si Si O O O O Si Si O O O O O O O Si Si O O O Si Si Si O O Si O O O Si O O O Si O Hf Hf O Hf O O O Hf O O Hf O O O O O O Hf Hf Hf O O O O Hf O Hf Hf O O Hf Hf O O Hf O Hf Hf O Hf O Hf O Hf O O O O O Hf O O Hf O O O Hf O O O O O O O O O O O Hf O Hf Sn O O O O Ga O O O Ga Sn Sn O Ga Ga O Sn O O O O O", "tags": "1101100101110010011011110110010001000101000001111001001000110110100010101112221221122122211212112222111212211222211211112211221211212112212211121111111111111111111111", "positions_angstrom": [[1.238, 8.896, 16.357], [3.489, 6.824, 9.697], [6.627, 9.704, 5.422], [7.051, 10.468, 11.53], [7.56, 6.528, 12.132], [6.718, 4.893, 7.616], [4.509, 2.993, 8.329], [5.884, 2.924, 9.173], [7.6, 8.615, 7.714], [7.495, 1.511, 11.555], [5.194, 5.804, 11.354], [8.702, 6.443, 14.406], [5.556, 5.339, 5.278], [1.045, 4.351, 5.939], [4.101, 9.78, 9.87], [8.348, 3.036, 8.279], [1.243, 9.675, 5.553], [7.411, 4.802, 10.172], [1.073, 6.067, 11.272], [0.204, 8.68, 6.329], [4.13, 8.179, 11.91], [4.142, 9.735, 11.476], [0.398, 0.962, 12.456], [0.843, 7.336, 10.264], [4.457, 6.346, 7.398], [5.499, 10.366, 12.08], [3.863, 6.719, 11.262], [7.862, 9.688, 6.499], [9.864, 2.401, 6.242], [2.549, 6.118, 11.981], [4.021, 10.445, 8.438], [7.293, 3.114, 5.831], [2.915, 6.08, 5.305], [0.792, 3.163, 9.901], [3.371, 5.82, 8.461], [4.822, 3.277, 6.749], [7.117, 3.914, 8.859], [6.994, 9.943, 9.981], [1.555, 5.878, 6.195], [6.725, 6.112, 10.855], [3.652, 4.265, 8.878], [3.831, 10.454, 5.318], [1.917, 5.953, 7.776], [3.85, 1.557, 8.528], [6.113, 4.17, 6.277], [1.466, 0.598, 11.256], [6.693, 7.325, 9.779], [0.012, 6.12, 12.498], [2.807, 0.018, 11.978], [1.891, 1.73, 6.171], [5.171, 9.845, 7.457], [1.794, 2.002, 10.506], [8.015, 0.734, 6.987], [0.844, 2.901, 6.676], [9.803, 5.342, 13.76], [9.223, 9.119, 5.821], [2.683, 10.059, 7.603], [0.941, 3.118, 8.289], [0.18, 8.654, 9.553], [7.59, 8.59, 9.32], [2.395, 0.167, 6.116], [4.724, 5.503, 17.849], [8.124, 3.165, 16.306], [8.362, 2.306, 6.808], [0.805, 9.979, 10.281], [4.749, 7.971, 5.399], [0.517, 7.113, 5.938], [4.431, 6.442, 5.784], [9.11, 8.45, 9.859], [0.293, 8.938, 7.936], [1.074, 4.676, 10.432], [5.069, 9.499, 5.858], [2.317, 7.417, 19.044], [6.382, 2.287, 19.271], [8.956, 0.053, 17.886], [3.679, 9.095, 21.583], [4.796, 7.346, 21.872], [6.161, 0.343, 23.344], [9.099, 4.007, 13.187], [3.677, 5.6, 21.584], [4.794, 0.345, 21.869], [2.147, 5.226, 17.472], [10.386, 8.742, 17.428], [7.46, 9.089, 22.973], [3.679, 2.097, 21.582], [10.374, 7.424, 19.757], [8.929, 5.592, 21.584], [6.205, 2.089, 21.386], [8.604, 0.339, 23.394], [8.228, 1.716, 18.665], [6.726, 6.341, 15.41], [2.211, 9.093, 22.976], [1.052, 5.612, 19.22], [3.355, 3.847, 23.396], [6.244, 1.549, 14.632], [5.019, 3.82, 19.728], [8.604, 3.838, 23.393], [4.794, 3.848, 21.87], [8.608, 7.341, 23.4], [7.456, 2.088, 22.97], [3.843, 0.5, 17.915], [8.992, 1.343, 13.971], [9.915, 5.561, 17.942], [2.208, 2.096, 22.972], [8.85, 7.286, 18.337], [0.912, 3.846, 23.346], [8.93, 9.089, 21.583], [1.271, 9.196, 19.31], [7.745, 6.848, 19.799], [10.048, 7.341, 21.875], [10.044, 3.84, 21.87], [0.959, 9.084, 21.392], [7.459, 5.59, 22.973], [10.332, 0.254, 19.508], [5.71, 9.505, 15.793], [3.36, 7.348, 23.402], [1.338, 2.235, 19.328], [7.34, 10.466, 16.473], [5.435, 2.155, 17.518], [0.855, 9.474, 14.91], [6.207, 9.087, 21.388], [6.167, 7.341, 23.346], [3.714, 7.204, 17.478], [2.301, 4.021, 19.7], [6.162, 3.844, 23.344], [2.208, 5.596, 22.976], [2.472, 0.305, 19.62], [0.955, 2.089, 21.388], [10.276, 3.73, 19.777], [9.078, 3.662, 17.93], [6.206, 5.591, 21.388], [2.941, 2.273, 18.073], [0.956, 5.59, 21.39], [0.366, 5.011, 14.949], [6.868, 8.283, 14.543], [3.354, 0.347, 23.394], [8.928, 2.088, 21.58], [5.324, 0.389, 19.592], [0.917, 7.34, 23.351], [0.913, 0.345, 23.345], [7.762, 9.099, 18.637], [6.25, 5.667, 19.265], [5.086, 7.415, 19.68], [10.044, 0.34, 21.87], [5.262, 2.904, 15.58], [3.575, 3.759, 16.035], [4.22, 0.271, 15.943], [2.189, 7.621, 16.236], [9.834, 2.76, 10.45], [3.603, 4.038, 18.245], [9.789, 0.819, 16.304], [1.586, 2.277, 14.775], [0.484, 2.931, 17.505], [7.929, 1.542, 15.455], [9.139, 2.306, 12.205], [0.337, 0.832, 14.554], [5.99, 4.633, 14.973], [6.045, 9.035, 19.401], [7.988, 7.924, 13.142], [2.053, 9.893, 17.398], [1.563, 3.837, 15.979], [4.916, 9.098, 17.769], [8.088, 9.541, 12.37], [7.466, 4.052, 19.103], [7.332, 6.329, 17.293], [5.064, 7.458, 15.925]]}, "run_times": ["melt and quench of 2 cells with the learned potential PET-MAD, 64 runs (166 atoms): 2,485 to 5,979 s each on 4 vCPUs (AMD EPYC, Intel Xeon).", "r²SCAN relaxation, 128 runs (166 atoms): 150 to 1,558 s each on 16 vCPUs (AMD EPYC, Intel Xeon).", "HSE06 single point, 4 runs (166 atoms): 434 to 637 s each on 16 vCPUs (AMD EPYC)."]}